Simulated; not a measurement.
{"formula": "C18H18O5", "space_group": "C2", "property": "refractive index and optical absorption", "method": {"name": "r²SCAN+rVV10 by independent particles, moved to HSE06's gap, without excitons, local fields, phonons or spin–orbit coupling", "program": "dft", "known_error": "In our tests on three crystals of molecules or rare-gas atoms the refractive index was 6 to 9% too high, partly because their relaxed cells are denser than the measured ones."}, "notes": ["Local fields, which are strong in a molecule or a molecular ion, would lower the index most along its bonds, and can halve the birefringence, though they hardly changed a carbonate's.", "The onsets rest on HSE06's gap, which is too narrow in such crystals, and leave out excitons, which lower a real edge and so take back much of that error, or reverse it. In our two tests, that gap lay 0.3 and 0.4 eV above the measured edge of absorption.", "Coordinates of k are in the reciprocal axes of the conventional cell.", "The remaining notes are on the crystal's structure and ground state.", "In a crystal of molecules, the gap in r²SCAN+rVV10 was typically 35 to 45% narrower than by G₀W₀ in our tests."], "structure": {"cell": {"a": 15.164, "b": 4.408, "c": 11.772, "beta": 113.61}, "sites": [["C", "4c", 0.0002, 0, 0.9013], ["C", "4c", 0.0137, 0.8046, 0.8053], ["C", "4c", 0.0876, 0.4261, 0.6691], ["C", "4c", 0.1272, 0.2267, 0.6114], ["C", "4c", 0.141, 0.5019, 0.7935], ["C", "4c", 0.2187, 0.1018, 0.6749], ["C", "4c", 0.2332, 0.379, 0.858], ["C", "4c", 0.2287, 0.6806, 0.2005], ["C", "4c", 0.2439, 0.3919, 0.3902], ["H", "4c", 0.0038, 0.9424, 0.7239], ["H", "4c", 0.0165, 0.5202, 0.6193], ["H", "4c", 0.0374, 0.6157, 0.2225], ["H", "4c", 0.0683, 0.1218, 0.1422], ["H", "4c", 0.0584, 0.1686, 0.9366], ["H", "4c", 0.0877, 0.1655, 0.5148], ["H", "4c", 0.1582, 0.5829, 0.1495], ["H", "4c", 0.2051, 0.8387, 0.5137], ["H", "4c", 0.2278, 0.9386, 0.0454], ["O", "2a", 0, 0.8158, 0], ["O", "4c", 0.1103, 0.6892, 0.8597], ["O", "4c", 0.1633, 0.2802, 0.3477]], "relaxed_in": "r²SCAN+rVV10", "starting_structure": "a measured one from the Crystallography Open Database"}, "values": {"refractive_index_at_long_wavelengths": 1.8, "electronic_permittivity": 3.24, "refractive_index_at_589_nm": 1.87, "refractive_index_at_589_nm_by_polarisation": {"at 44° from c": 1.82, "along b": 1.83, "at 20° from a": 1.95}, "birefringence_at_long_wavelengths": 0.103, "birefringence_at_589_nm": 0.134, "abbe_number": 14, "onset_of_direct_absorption_at_1_per_μm_eV": 4.01, "onset_above_band_gap_eV": 0.22, "onset_of_direct_absorption_at_10_per_μm_eV": 4.01, "direct_absorption_at_589_nm_per_μm": 0, "efficiency_of_an_ideal_solar_cell_0.5_μm_thick_by_direct_absorption_percent": 0.0}, "ground_state": {"method": "r²SCAN+rVV10", "program": "dft", "energy_above_hull_meV_per_atom": 228, "magnetic_order": "none"}, "notes_on_the_results": {"notes": ["Every transition is moved up by 0.78 eV, which makes the least direct gap 4.01 eV, as in HSE06. The band gap in HSE06 is 3.79 eV, and without phonons nothing is absorbed between the two.", "The transition across r²SCAN+rVV10's least direct gap, at the zone-boundary point k = (0.5, 0.5, −0.5), is allowed: its Kane energy 2|p|²/m is 1.56 eV, as a mean over polarisations.", "The polarisations' onsets lie close together: their spread, from where one reaches 1 per μm to where all do, is 0.06 eV.", "Up to 11 eV, the mean ε₂, smoothed by 0.1 eV, has peaks of 7.0 at 4.2 eV, 3.0 at 5.4 eV, 1.7 at 6.6 eV and 2.4 at 7.7 eV.", "The remaining notes are on the crystal's structure and ground state.", "Its volume ends 5% smaller than in the measured structure from which it began. The calculation leaves out thermal and zero-point expansion."]}, "run_times": {"this_property": ["HSE06 single point with band energies (41 atoms, 24 k-points, bands at 4 k-points): 27 s on 16 vCPUs (AMD EPYC).", "r²SCAN+rVV10 single point with independent-particle optics (41 atoms, 54 k-points, 153 bands, k·p interpolation between the k-points): 28 s on 16 vCPUs (AMD EPYC).", "r²SCAN+rVV10 single point with independent-particle optics (41 atoms, 54 k-points, 1 k-point for the optics, 56 empty bands): 27 s on 16 vCPUs (AMD EPYC).", "Together these used 22 vCPU-minutes."]}}